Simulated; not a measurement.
{"material": "amorphous As₂₀In₁₈Se₆₂", "family": "infrared chalcogenide glasses", "design": {"base": "Se", "second": "As", "second_percent": 20, "third": "In", "third_percent": 18, "fourth": null, "fourth_percent": 0}, "nominal_atomic_percent": {"As": 20.0, "In": 18.0, "Se": 62.0}, "method": "One cell of this glass. A learned potential (a NEP) made a melt of about 100 atoms at 1400 K. The DFT code then cooled it on r²SCAN+rVV10's own forces, from 1200 to 300 K at 14 K/ps under 0.3 GPa, at Γ, with large-core PAW datasets, a cutoff of 300 eV, a smearing of 0.15 eV, steps of 10 fs and a loose convergence of the electrons. It then relaxed the atoms and the volume at 0 K, with its usual datasets. One cell's values scatter about the glass's. The load was chosen to bring six trial glasses near their measured densities when a learned potential cooled them. So fast a quench leaves more disorder than a real glass has, and the composition may really crystallise or unmix. The DFT code calculated the cells in r²SCAN+rVV10 at Γ, without spin. A cell counts as relaxed if no force is over 0.15 eV/Å. A learned potential proposes how the ions follow a strain or a field, and directions in which it slides are pinned. That can leave one cell's modulus a fifth too high. The moduli are Voigt's averages, an upper bound. Neighbours are counted within 0.4 Å of the sum of their covalent radii but not across four-membered rings, and their means are over the atoms. The mean bond length averages each kind of bond's median. The formation energy is from the elements' crystals, in the same build and at the same cutoff but on their own k-meshes, with no correction. The electrons' responses are plain r²SCAN's. ε∞ and the Born charges are by perturbation theory, on a shifted 2×2×2 mesh. The spectrum is the DFT code's, of independent electrons on a 2×2×2 mesh, with the empty bands raised by HSE06's shift. Tauc's line is fitted where α is 100,000 to 400,000 per cm. The index is at 1550 nm, from that spectrum alone. The index leaves out the defects' absorption, below the Tauc gap or under 0.25 eV in r²SCAN. From that cut up to the foot of the range of Tauc's fit, or to 0.2 eV above the cut if that is higher, ε₂ is capped by a curve of Tauc's form, (1 − cut/E)², which is scaled to meet the spectrum there, so that ε₂ falls to zero with no step. That shape is a choice. The cut, and the share of ε₂ that the cap keeps, are the whole glass's. A nearly gapless cell's index can be a fifth from the others'. In plain r²SCAN this cell's gap is 1.29 eV at Γ, but 1.20 eV on the spectrum's mesh, so a gap at Γ overstates its band gap.", "check_against_measurements": "None of these values has been checked against measurements.", "atoms_in_the_cell": {"As": 20, "In": 18, "Se": 62}, "density_g_per_cm3": 4.917, "youngs_modulus_gpa": null, "mean_coordination": 2.88, "mean_bond_length_angstrom": 2.546, "formation_energy_ev_per_atom": -0.264, "static_dielectric_constant": 14.553, "refractive_index": 2.833, "tauc_gap_ev": 1.551, "bulk_modulus_gpa": null, "shear_modulus_gpa": null, "electronic_dielectric_constant": 8.405, "hse06_gap_between_levels_at_gamma_ev": 1.748, "failures": [], "structure_relaxed_by_dft": {"cubic_cell_side_angstrom": 14.191, "positions_angstrom": {"As": [[7.066, 13.063, 4.938], [11.481, 3.204, 12.084], [12.452, 11.796, 6.202], [4.567, 9.266, 7.797], [0.718, 0.595, 9.422], [5.392, 2.119, 11.232], [3.371, 2.673, 5.962], [12.868, 12.115, 12.306], [0.64, 11.009, 9.727], [7.395, 1.325, 12.464], [2.587, 11.819, 8.333], [8.109, 9.063, 8.01], [13.209, 11.793, 3.832], [8.211, 9.088, 10.511], [13.074, 1.451, 5.637], [1.907, 6.903, 8.575], [9.515, 8.441, 0.385], [8.707, 11.09, 2.123], [3.146, 0.443, 13.592], [1.068, 4.883, 4.273]], "In": [[4.844, 6.232, 10.862], [10.805, 7.45, 12.294], [11.689, 8.507, 8.476], [5.315, 0.008, 8.127], [5.746, 9.321, 4.106], [6.103, 0.459, 1.395], [12.653, 8.09, 4.904], [14.162, 2.071, 1.641], [13.991, 6.751, 1.214], [10.899, 4.289, 1.415], [9.712, 3.234, 5.568], [6.811, 3.156, 8.408], [2.794, 10.241, 1.482], [12.805, 4.05, 8.411], [7.168, 5.706, 2.46], [7.05, 6.463, 6.039], [5.642, 8.58, 13.96], [2.262, 8.605, 12.742]], "Se": [[5.33, 5.325, 4.393], [12.0, 9.359, 10.864], [1.037, 12.183, 11.772], [10.715, 3.859, 9.842], [12.069, 9.847, 3.062], [5.532, 3.003, 4.795], [11.684, 1.915, 1.066], [4.857, 13.748, 5.585], [7.709, 0.602, 3.429], [10.902, 7.015, 6.476], [5.93, 8.678, 11.153], [9.468, 13.296, 1.643], [4.227, 2.553, 8.239], [7.769, 6.789, 0.121], [6.475, 10.68, 7.265], [10.021, 4.772, 13.126], [7.94, 10.318, 14.083], [0.82, 7.27, 3.906], [7.984, 7.964, 4.148], [1.98, 8.947, 10.175], [0.782, 0.755, 13.734], [3.577, 2.68, 12.66], [7.394, 2.629, 0.381], [0.677, 1.395, 4.048], [13.586, 9.756, 6.904], [10.775, 11.783, 0.21], [4.403, 8.234, 2.157], [7.707, 0.773, 8.78], [12.991, 12.766, 0.416], [5.644, 7.084, 8.118], [3.835, 6.594, 13.308], [8.531, 4.777, 7.341], [9.153, 6.92, 10.255], [8.919, 3.859, 3.147], [2.763, 4.595, 2.598], [12.282, 3.826, 5.734], [12.662, 13.897, 9.191], [9.88, 10.767, 8.043], [3.711, 8.96, 5.621], [6.395, 13.49, 13.256], [10.305, 10.856, 5.68], [13.458, 6.517, 12.575], [12.027, 0.053, 11.405], [3.944, 10.635, 13.354], [3.611, 0.85, 1.716], [9.744, 0.749, 6.29], [2.594, 4.958, 6.161], [13.703, 4.19, 12.334], [0.787, 2.719, 8.306], [2.44, 12.26, 2.965], [6.334, 11.664, 3.007], [1.458, 13.725, 7.378], [2.517, 5.284, 10.106], [4.053, 12.836, 9.922], [13.798, 6.507, 8.134], [5.661, 4.185, 0.768], [11.24, 0.503, 4.41], [6.631, 4.248, 10.904], [11.614, 6.601, 2.204], [1.182, 11.039, 4.569], [1.152, 4.395, 0.871], [0.555, 9.177, 0.435]]}}, "notes_on_the_results": {"why_null": "Values of youngs_modulus_gpa, bulk_modulus_gpa and shear_modulus_gpa that aren't known to be sound are left out."}, "run_times": ["melt and quench on a learned NEP in LAMMPS, and an anneal on PET-MAD-S 1.6, of which only 4 hot melts are used here, 6 runs (100 atoms): 1,077 to 1,555 s each on 4 vCPUs (AMD EPYC).", "r²SCAN+rVV10 dynamics in the DFT code, for one of a quench's four stages, 16 runs (100 atoms): 161 to 326 s each on one H100.", "r²SCAN+rVV10 relaxation, 4 runs (100 atoms): 87 to 115 s each on 8 vCPUs (AMD EPYC).", "r²SCAN optical spectrum and HSE06 levels in the DFT code, 4 runs (100 atoms): 130 to 312 s each on 16 vCPUs (AMD EPYC, Intel Xeon).", "r²SCAN+rVV10 elastic constants in the DFT code, with the ions' moves proposed by the learned potential PET-MAD-S 1.6, 4 runs (100 atoms): 164 to 298 s each on 16 vCPUs (AMD EPYC).", "r²SCAN response to a field in the DFT code, 4 runs (100 atoms): 20 to 25 s each on one H100.", "r²SCAN+rVV10 force constants in the DFT code, along moves proposed by the learned potential PET-MAD-S 1.6, 4 runs (100 atoms): 117 to 260 s each on 16 vCPUs (AMD EPYC, Intel Xeon)."]}